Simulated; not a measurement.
{"formula": "K2CdSn", "space_group": "Cmcm", "property": "band gap", "method": {"name": "HSE06, without phonons or spin–orbit coupling, but for the values that name the coupling", "program": "dft"}, "notes": ["The change that spin–orbit coupling makes to the gap is from HSE06 made self-consistent with it.", "Coordinates of k are in the reciprocal axes of the conventional cell.", "The remaining notes are on the crystal's structure and ground state.", "The crystal's relaxation began in space group Ama2 with 8 atoms in the primitive cell, and ended within 0.03 Å of the higher symmetry of space group Cmcm."], "caution": "The crystal's structure or ground state is in some doubt; see the notes after the results.", "values": {"band_gap_eV": 0.29, "gap_type": "indirect", "valence_top_at": "zone-boundary point k = (1, 0, 0)", "conduction_bottom_at": "Γ", "least_direct_gap_eV": 0.6, "least_direct_gap_at": "zone-boundary point k = (1, 0, 0)", "band_gap_with_spin_orbit_eV": 0.3, "least_direct_gap_with_spin_orbit_eV": 0.61}, "structure": {"cell": {"a": 10.928, "b": 8.58, "c": 6.457}, "sites": [["K", "8g", 0.172, 0.3567, 0.25], ["Cd", "4a", 0, 0, 0], ["Sn", "4c", 0, 0.7364, 0.25]], "relaxed_in": "r²SCAN", "starting_structure": "a calculated one from the Materials Project"}, "ground_state": {"method": "r²SCAN", "program": "dft", "energy_above_hull_meV_per_atom": 0, "band_gap_eV": 0.17, "band_gap_with_spin_orbit_eV": 0.18, "magnetic_order": "none"}, "notes_on_the_results": {"notes": ["The remaining notes are on the crystal's structure and ground state.", "Learned potentials relaxed some other structures of this formula and put them higher, and DFT didn't calculate them, so one may still be lower."], "on_the_method": {"known_error": "In our tests on 27 semiconductors to which it gave under 1 eV, HSE06 missed the measured gap by 0.2 eV on average."}}, "run_times": {"this_property": ["HSE06 single point with band energies, 3 runs (8 atoms): from 18 s (3×3×3 k-mesh, bands at 2 k-points) to 39 s (75 k-points, bands at 6 k-points) on 16 vCPUs (AMD EPYC), summing to 87 s.", "HSE06+SOC single point with band energies (8 atoms, 3×3×3 k-mesh, bands at 2 k-points): 3.0 min on 16 vCPUs (AMD EPYC).", "Together these used 70 vCPU-minutes."]}}